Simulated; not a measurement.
{"formula": "Sn2SbTe4", "space_group": "Cmmm", "property": "optical response and colour of a metal", "method": {"name": "r²SCAN+rVV10", "program": "dft", "known_error": "In our tests on 21 metals, its reflectance near 633 nm missed the measured one by 4 percentage points in the median, but by 19 to 28 in copper, TiN and AuAl₂, and in an earlier test by 38 in VN."}, "notes": ["The spectrum is that of independent particles, without local fields or spin–orbit coupling. The free electrons' damping isn't calculated, but taken as 0.1 eV. The transitions between bands are smeared by 0.1 eV, and their lifetimes, which would smooth peaks and dips, are left out.", "A reflectance is a flat surface's at normal incidence, and the colour is that of its mirror reflection in daylight. They and ε are means over polarisations. The film is free-standing and has that mean ε, and the sunlight is AM1.5G. The sphere is far smaller than the wavelength, and a value for a range is a mean over photon energy.", "The lowest plasmon is taken as the first energy at which ε₁ rises through zero with an ε₂ under 2, or under 5 if that zero is sharp. The strongest peak of energy loss can lie far higher."], "structure": {"cell": {"a": 8.859, "b": 12.133, "c": 4.299}, "sites": [["Sn", "4e", 0.25, 0.25, 0], ["Sb", "2c", 0.5, 0, 0.5], ["Te", "4g", 0.249, 0, 0], ["Te", "4j", 0, 0.2445, 0.5]], "relaxed_in": "r²SCAN+rVV10", "starting_structure": "a calculated one from the Alexandria database"}, "values": {"unscreened_plasma_energy_of_free_electrons_eV": 3.24, "least_unscreened_plasma_energy_over_polarisations_eV": 2.79, "polarisation_of_plasmon_and_onset": "along b", "lowest_plasmon_eV": 6.29, "interband_onset_eV": null, "reflectance_percent": {"450 nm": 65, "550 nm": 60, "633 nm": 60, "650 nm": 59}, "permittivity_at_633_nm": {"ε1": 11, "ε2": 36}, "interband_ε2": {"0.5 eV": 25, "0.75 eV": 4.3, "1 eV": 4.9, "1.25 eV": 13, "1.5 eV": 24, "2 eV": 36, "3 eV": 22, "5 eV": 2.6}, "colour_CIELAB": {"L*": 82, "a*": 1, "b*": -4, "C*": 4}, "sunlight_absorbed_by_an_opaque_piece_percent": 43, "daylight_through_a_10_nm_film_percent": 12, "width_of_hyperbolic_range_eV": 0.01, "absorption_of_a_small_sphere_in_water_um2_per_um3": {"400 to 700 nm": 8.1, "700 to 1350 nm": 2.1}, "mean_interband_ε2_from_800_to_2500_nm": 11}, "ground_state": {"method": "r²SCAN+rVV10", "program": "dft", "energy_above_hull_meV_per_atom": 34, "magnetic_order": "none"}, "notes_on_the_results": {"notes": ["The free electrons' plasma energy is 3.24 eV (2.8 along a, 3.7 along b and 3.1 along c). The plasmon is given for light polarised along b, where the crystal conducts best. That polarisation's ε₁ first rises through zero at 0.85 eV, but with an ε₂ of 5.8 that is too damped to count as a plasmon. The lowest zero that is sharp, or has little loss, is the plasmon at 6.29 eV. By axis, the lowest plasmons are: 6.33 eV (a zero at 0.71 eV is too damped) along a, 6.29 eV (a zero at 0.85 eV is too damped) along b and 6.23 eV (a zero at 0.77 eV is too damped) along c.", "Up to 8 eV, the mean ε₂ of the transitions between bands has local peaks of 36 at 1.8 eV, 3.4 at 5.6 eV and 5.1 at 7.0 eV. For light polarised along b, the ε₂ of the transitions between bands is already over 1 at 0.3 eV, the lowest energy that is looked at, so no onset is given. A clear window, in which it stays under 1 just above the plasmon, is looked for only where the plasmon lies under 5 eV.", "At 633 nm, depending on the polarisation, it reflects 58% along a, 61% along b and 59% along c, a contrast of 3 points.", "Between 0.5 and 5 eV, a small sphere of it in water absorbs with its most prominent peak at 4.92 eV, where its cross-section for each volume is 197 μm² per μm³ and ε is −3.3 + 2.6i for the polarisation that absorbs most. The sphere's plasmon needs ε₁ near −3.5 and a small ε₂.", "From 2.30 eV to 2.66 eV, ε₁ is negative for one polarisation and positive for another, and that is the widest of several such stretches. But to count as hyperbolic it has to be larger in size than ε₂ in both, and no such range is 0.05 eV wide. Within that stretch it comes nearest at 2.42 eV, where ε is 3.8 + 36i along a, 2.3 + 27i along b and −3.7 + 35i along c."]}, "run_times": {"this_property": ["r²SCAN+rVV10 single point with independent-particle optics (7 atoms, 250 k-points, 116 bands, k·p interpolation between the k-points): 2.2 min on 4 vCPUs (AMD EPYC)."]}}